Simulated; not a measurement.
{"formula": "Cu2ZnSnS4", "space_group": "I-42m", "property": "Mössbauer parameters", "of": {"nucleus": "119Sn"}, "method": {"name": "r²SCAN", "program": "dft", "known_error": "In our tests its isomer shifts missed 27 measured ones by 0.12 mm/s on average, and its splittings were typically a quarter off, and too large for tin(II)."}, "notes": ["The parameters are for atoms at rest. The splitting has the sign of eQVzz, for the excited nucleus's tabulated quadrupole moment Q of −132 mb (Stone, IAEA, INDC(NDS)-0833, 2021).", "The isomer shift is against CaSnO₃ or SnO₂, from the density at the nucleus by a straight line that is fitted to measured shifts. How well it ranks similar crystals hasn't been tested.", "Spin–orbit coupling is left out, which can move the gradients at and beside Sn. In our tests it moved some heavy elements' by next to nothing, and Bi's in Bi₂Se₃ by over half.", "The remaining notes are on the crystal's structure and ground state.", "The ground state's two gaps alone don't show whether spin–orbit coupling has inverted the bands.", "r²SCAN puts Cu's and Ag's filled d levels too high, so such a compound's gap is typically 0.6 to 1.1 eV too narrow, and can close."], "structure": {"cell": {"a": 5.404, "c": 10.857}, "sites": [["Cu", "4d", 0, 0.5, 0.25], ["Zn", "2a", 0, 0, 0], ["Sn", "2b", 0, 0, 0.5], ["S", "8i", 0.2425, 0.2425, 0.1328]], "relaxed_in": "r²SCAN", "starting_structure": "a calculated one from the Materials Project"}, "values": {"sites": {"Sn": {"isomer_shift_mm_per_s": 1.63, "quadrupole_splitting_mm_per_s": -0.12, "Vzz_1e21_V_per_m2": 1.45, "asymmetry": 0, "Vzz_axis": "along c"}}}, "ground_state": {"method": "r²SCAN", "program": "dft", "energy_above_hull_meV_per_atom": 5, "magnetic_order": "none"}, "notes_on_the_results": {"notes": ["By Löwdin's projections, Sn's valence shell holds 1.24 s and 1.95 p electrons, of which the p orbital along the axis of Vzz holds 0.63 electrons, and the two across it 0.66 each on average. These counts move charge from anions to cations, so they compare only between sites with like neighbours, and to about 0.03 electron. So small an imbalance says little about the gradient. In a few test crystals an s electron was worth about +3.6 mm/s of shift, and a p electron −0.4."]}, "run_times": {"this_property": ["r²SCAN single point with electric field gradients (8 atoms, 245 k-points): 9 s on 4 vCPUs (AMD EPYC).", "r²SCAN single point (8 atoms, 245 k-points): 21 s on 4 vCPUs (AMD EPYC).", "Together these used 2.0 vCPU-minutes."]}}